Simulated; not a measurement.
{"formula": "Sr2CuRhO5", "space_group": "Cmc2_1", "property": "relaxed structure and formation energy", "method": {"name": "r²SCAN", "program": "dft", "known_error": "On oxides and halides in our tests, it missed measured formation enthalpies by 0.07 eV per atom and volumes by 1% on average. Its competing phases and elements may have used one too. Put on one zero, their energies agreed within 0.13 meV per atom in nine of ten, but about one magnetic run in fifty ended in another state."}, "notes": ["A learned potential took the relaxation's first steps, and DFT finished it. No distortion of lower symmetry was looked for, except any that an order of spins or orbitals brings, so the crystal may be unstable against one.", "The hull is built from a list of measured and predicted phases of these elements, in the same method. Most of those were relaxed by a learned potential and then loosely by DFT, which in a few left the potential's cell as it was.", "In our tests the cohesive energies of 22 transition metals missed by 0.4 eV per atom on average, and a compound carries its elements' errors in proportion.", "A label such as Sr1 counts that element's sites, in the structure's order.", "The formation energy is relative to fcc Sr (ferromagnetic in r²SCAN, unlike the real metal; the moments lower that metal by about 8 meV per Sr atom), fcc Cu, fcc Rh and O₂ molecules.", "Our list of phases has no other structure of this formula, so none was compared.", "r²SCAN binds monovalent Cu in oxides too weakly against divalent Cu and the metal, by about 0.1 eV for each Cu atom in our test against measurement. So it makes Cu₂O unstable against CuO and Cu, though the real one is stable.", "Its gap is called direct or indirect in the zone of the magnetic cell, which is twice as large as the crystal's primitive cell and folds its bands.", "The calculation leaves out spin–orbit coupling, which is strong on Rh, and can change or remove the moments, and with them the order and any gap.", "r²SCAN can choose the wrong magnetic order, or give one to a crystal that really has none."], "caution": "Some of these results are doubtful; see the notes after them.", "structure": {"cell": {"a": 3.322, "b": 14.542, "c": 9.626}, "sites": [["Sr", "4a", 0, 0.1221, 0], ["Sr", "4a", 0, 0.1254, 0.3988], ["Cu", "4a", 0, 0.4616, 0.2291], ["Rh", "4a", 0, 0.2124, 0.6943], ["O", "4a", 0, 0.0725, 0.6745], ["O", "4a", 0, 0.2894, 0.0644], ["O", "4a", 0, 0.293, 0.3238], ["O", "4a", 0, 0.3476, 0.6968], ["O", "4a", 0, 0.4958, 0.4152]], "relaxed_in": "r²SCAN", "before_relaxation": {"source": "a calculated one from the Alexandria database", "space_group": "Cmc2_1", "cell": {"a": 3.328, "b": 14.81, "c": 9.77}, "sites": [["Sr", "4a", 0, 0.1224, 0], ["Sr", "4a", 0, 0.1265, 0.3958], ["Cu", "4a", 0, 0.4612, 0.2312], ["Rh", "4a", 0, 0.2129, 0.6917], ["O", "4a", 0, 0.0766, 0.6693], ["O", "4a", 0, 0.2871, 0.061], ["O", "4a", 0, 0.2926, 0.3215], ["O", "4a", 0, 0.3491, 0.6949], ["O", "4a", 0, 0.4964, 0.4145]]}}, "values": {"formation_energy_eV_per_atom": -1.825, "energy_above_hull_meV_per_atom": 87, "cohesive_energy_eV_per_atom": 4.84, "band_gap_eV": 0.06, "gap_is_direct": false, "least_direct_gap_eV": 0.24, "density_g_per_cm3": 6.02, "volume_Å3_per_atom": 12.92, "magnetic_order": "antiferromagnetic", "kind_of_order_is_decided_in_this_method": true, "net_moment_μB_per_formula_unit": 0.0, "dimensions_of_bonding": 3, "is_polar": true, "nearest_neighbours_Å": {"Cu–O": 1.81, "Rh–O": 1.97, "Sr–O": 2.51}, "neighbours": {"Sr1": "9 O (7 at 2.51 to 2.68 and 2 at 3.22 to 3.29 Å) and 1 Rh at 3.22 Å", "Sr2": "8 O at 2.52 to 2.76 Å", "Cu": "5 O (3 at 1.81 to 1.86 and 2 at 2.62 to 2.79 Å) [1 more O at 2.96 Å]", "Rh": "6 O (1 at 1.97, 1 at 2.04 and 4 at 2.08 Å) [RhO₆ octahedron, angles 74 to 106°]", "O1": "2 Cu at 1.81 Å (133° apart), 1 Rh at 2.04 Å and 3 Sr (1 at 2.76, 1 at 3.22 and 1 at 3.29 Å)", "O2": "2 Rh at 2.08 Å (106° apart) and 3 Sr (1 at 2.51 and 2 at 2.61 Å)", "O3": "2 Rh at 2.08 Å (106° apart), 3 Sr (1 at 2.54 and 2 at 2.68 Å) and 1 Cu at 2.62 Å", "O4": "1 Rh at 1.97 Å, 4 Sr (2 at 2.56 and 2 at 2.59 Å) and 1 Cu at 2.79 Å", "O5": "1 Cu at 1.86 Å and 4 Sr at 2.52 Å"}, "shortest_distances_of_other_pairs_Å": {"Cu–Rh": 3.05, "Sr–Rh": 3.11, "Sr–Sr": 3.32, "Cu–Cu": 3.32, "Rh–Rh": 3.32, "Sr–Cu": 3.32}, "lowest_mixture_of_other_formulas": [{"formula": "Sr4CuRh2O9", "space_group": "C2", "share_of_atoms": 0.889, "formation_energy_eV_per_atom": -2.055, "structure_is_by_analogy": true}, {"formula": "CuO", "space_group": "C2/c", "share_of_atoms": 0.111, "formation_energy_eV_per_atom": -0.771, "structure_is_from": "the Materials Project"}], "energy_above_that_mixture_meV_per_atom": 87}, "notes_on_the_results": {"notes": ["Through its 9 O, Sr1 shares faces with 3 Sr, 2 Cu and 1 Rh, edges with 3 Sr, 2 Cu and 2 Rh, and corners with 7 Sr and 3 Rh. Through its 8 O, Sr2 shares faces with 3 Sr and 1 Rh, edges with 3 Sr, 2 Cu and 2 Rh, and corners with 5 Sr, 3 Cu and 2 Rh. Through its 5 O, Cu shares faces with 2 Sr, edges with 4 Sr and 2 Rh, and corners with 3 Sr, 2 Cu (Cu–O–Cu 133°) and 1 Rh. Through its 6 O, Rh shares faces with 2 Sr, edges with 4 Sr, 2 Cu and 2 Rh, and corners with 5 Sr and 1 Cu.", "In its magnetic order, a distortion strains the crystal by up to 0.2% and shifts atoms by up to 0.04 Å, which is averaged out in the structure that is given. Before that averaging, Rh has 6 O at 1.97 to 2.11 Å.", "Without a U, the gap in r²SCAN of a compound with moments on an open d shell can be several times too narrow."]}, "run_times": {"relaxation_and_ground_state": ["The learned potential PET-MAD, first guess at the structure, which DFT may not use (18 atoms): 15 s on 4 vCPUs (Intel Xeon).", "r²SCAN single point, 2 runs (18 atoms): 27 s (120 k-points, light settings) and 36 s (40 k-points, spin-polarised) on 4 vCPUs.", "r²SCAN single point, 19 runs (spin-polarised): from 15 s (18 atoms, 120 k-points, light settings) to 3.1 min (36 atoms, 240 k-points) on 16 vCPUs (AMD EPYC), summing to 17 min.", "r²SCAN relaxation, 5 runs (spin-polarised): from 35 s (18 atoms, 180 k-points, 2 steps) to 3.9 min (36 atoms, 240 k-points, 7 steps) on 16 vCPUs (AMD EPYC), summing to 9.5 min.", "r²SCAN single point, 5 runs (spin-polarised, light settings): from 45 s (18 atoms, 120 k-points) to 5.0 min (36 atoms, 60 k-points) on 16 vCPUs (AMD EPYC), summing to 9.8 min.", "r²SCAN single point with band energies, 2 runs (36 atoms, 240 k-points, spin-polarised): 2.5 min (bands at 26 k-points) and 4.7 min (bands at 176 k-points) on 16 vCPUs (AMD EPYC).", "Together these used 12 vCPU-hours."]}}